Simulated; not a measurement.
{"formula": "RbBa2(N3)5", "space_group": "P2/c", "property": "refractive index and optical absorption", "method": {"name": "r²SCAN by independent particles, moved to HSE06's gap, without excitons, local fields, phonons or spin–orbit coupling", "program": "dft", "known_error": "In our tests on 54 crystals with direct gaps over 1.2 eV, it missed the refractive index measured below the gap by 3% on average, while Abbe numbers were about a quarter too high, and absorption near the edge was often only half the measured."}, "notes": ["Local fields, which are strong in a molecule or a molecular ion, would lower the index most along its bonds, and can halve the birefringence.", "Coordinates of k are in the reciprocal axes of the conventional cell.", "The remaining notes are on the crystal's structure and ground state.", "r²SCAN makes azides too stable beside N₂. So an azide can seem stable though the real one would release energy by giving off N₂.", "The gap in r²SCAN is typically 20 to 30% too narrow, by our tests."], "values": {"refractive_index_at_long_wavelengths": 1.87, "electronic_permittivity": 3.5, "refractive_index_at_589_nm": 1.92, "refractive_index_at_589_nm_by_polarisation": {"at 14° from a": 1.78, "along b": 1.98, "at 22° from c": 1.99}, "birefringence_at_long_wavelengths": 0.195, "birefringence_at_589_nm": 0.214, "abbe_number": 25, "onset_of_direct_absorption_at_1_per_μm_eV": 5.3, "onset_above_band_gap_eV": 0.2, "onset_of_direct_absorption_at_10_per_μm_eV": 5.6, "direct_absorption_at_589_nm_per_μm": 0, "efficiency_of_an_ideal_solar_cell_0.5_μm_thick_by_direct_absorption_percent": 0.0}, "structure": {"cell": {"a": 8.705, "b": 5.642, "c": 14.606, "beta": 126.47}, "sites": [["Rb", "2e", 0, 0.0785, 0.25], ["Ba", "4g", 0.3126, 0.4974, 0.0502], ["N", "2a", 0, 0, 0], ["N", "2d", 0.5, 0, 0], ["N", "2f", 0.5, 0.0046, 0.25], ["N", "2f", 0.5, 0.2122, 0.25], ["N", "2f", 0.5, 0.7968, 0.25], ["N", "4g", 0.0889, 0.4937, 0.1365], ["N", "4g", 0.1336, 0.0037, 0.9985], ["N", "4g", 0.1626, 0.4398, 0.7305], ["N", "4g", 0.2353, 0.3751, 0.8239], ["N", "4g", 0.4277, 0.1733, 0.4468]], "relaxed_in": "r²SCAN", "starting_structure": "a measured one from the Crystallography Open Database"}, "ground_state": {"method": "r²SCAN", "program": "dft", "energy_above_hull_meV_per_atom": 49, "magnetic_order": "none"}, "notes_on_the_results": {"notes": ["Every transition is moved up by 0.83 eV, which makes the least direct gap 5.18 eV, as in HSE06. The band gap in HSE06 is 5.10 eV, and without phonons nothing is absorbed between the two.", "The transition across r²SCAN's least direct gap, at the zone-boundary point k = (0, 0.5, 0), is weak: its Kane energy 2|p|²/m is 0.14 eV, as a mean over polarisations. The first transition at that point whose mean Kane energy is 1 eV or more lies 0.61 eV higher.", "The polarisations' onsets lie close together: their spread, from where one reaches 1 per μm to where all do, is 0.04 eV.", "Up to 12 eV, the mean ε₂, smoothed, has peaks of 9.8 at 6.9 eV and 1.3 at 9.2 eV.", "The onsets share the error of HSE06's gap. In our tests on crystals other than halides to which it gave 4 to 6 eV, HSE06 missed 14 measured band gaps by 0.4 eV on average, nearly always too narrow, and 28 edges of absorption by as much, either way."]}, "run_times": {"this_property": ["HSE06 single point with band energies (36 atoms, 12 k-points, bands at 6 k-points): 46 s on 16 vCPUs (AMD EPYC).", "r²SCAN single point with independent-particle optics, 2 runs (36 atoms, 36 k-points): 20 s (1 k-point for the optics, 86 empty bands) and 5.4 min (138 empty bands) on 16 vCPUs (AMD EPYC).", "Together these used 1.7 vCPU-hours."]}}